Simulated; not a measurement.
{"formula": "Fe2BeP", "space_group": "Fm-3m", "property": "Mössbauer parameters", "of": {"nucleus": "57Fe"}, "method": {"name": "r²SCAN", "program": "dft", "known_error": "In our tests its isomer shifts missed 37 measured ones by 0.07 mm/s on average, and its splittings were typically a quarter off, but far more in FeSi, FeP and FeSe and where d orbitals are nearly degenerate."}, "notes": ["The parameters are for atoms at rest. Velocities are for the γ ray of 14.41 keV.", "The isomer shift is against α-iron, at room temperature, from the density at the nucleus by a straight line that is fitted to the measured shifts of 37 sites.", "The remaining notes are on the crystal's structure and ground state.", "r²SCAN puts the magnetic metals Cr, Fe and Co too low in energy beside many of their compounds, so one that has been made can seem unstable, most of all where that element is among its competing phases."], "values": {"sites": {"Fe": {"isomer_shift_mm_per_s": 0.2, "quadrupole_splitting_mm_per_s": 0}}}, "structure": {"cell": {"a": 5.244}, "sites": [["Fe", "8c", 0.25, 0.25, 0.25], ["Be", "4a", 0, 0, 0], ["P", "4b", 0.5, 0.5, 0.5]], "relaxed_in": "r²SCAN", "starting_structure": "a calculated one from the Open Quantum Materials Database"}, "ground_state": {"method": "r²SCAN", "program": "dft", "energy_above_hull_meV_per_atom": 118, "magnetic_order": "none"}, "notes_on_the_results": {"notes": ["By Löwdin's projections, Fe's d orbitals hold 7.16 electrons. These counts move charge from anions to cations, so they compare only between sites with like neighbours, and to about 0.03 electron."]}, "run_times": {"this_property": ["r²SCAN single point with electric field gradients, 2 runs (4 atoms): 8 s (22×22×22 k-mesh) and 25 s (30×30×30 k-mesh) on 4 vCPUs (Intel Xeon).", "r²SCAN single point (4 atoms, 18×18×18 k-mesh): 6 s on 4 vCPUs (Intel Xeon).", "Together these used 2.6 vCPU-minutes."]}}